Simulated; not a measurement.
{"formula": "ScTaNbO6", "space_group": "P4_2nm", "property": "piezoelectric response", "method": {"name": "r²SCAN, from the Berry phases and stresses of strained cells, the Born charges and the vibrations at Γ, at 0 K, with those charges from Berry phases, and with the electronic permittivity in HSE06, in its magnetic order and averaged over that order's domains", "program": "dft", "known_error": "In our tests of r²SCAN on three crystals like wurtzite, d₃₃ was 2 to 20% from the measured one, and a soft crystal's coefficients, or those whose electrons' and atoms' parts largely cancel, can be much further off; none of those tests was on a magnet."}, "notes": ["Perturbation theory here doesn't take r²SCAN with spin, so the electronic permittivity, on which k² and g rest in part, is HSE06's. In our tests HSE06's electronic permittivity was 5% below the measured one in MnO, and 7 to 25% below PBEsol+U's in four oxides.", "The coefficients are the independent ones of one structural domain, in Voigt's notation, with x along a and y in the plane of a and b. e is for a held strain, and d for a free crystal. Both change sign in the inverted crystal.", "The values leave out spin–orbit coupling.", "The remaining notes are on the crystal's structure and ground state.", "r²SCAN can choose the wrong magnetic order, or give one to a crystal that really has none."], "caution": "Some of these results are doubtful; see the notes after them.", "structure": {"cell": {"a": 4.76, "c": 9.443}, "sites": [["Sc", "2a", 0, 0, 0], ["Ta", "2a", 0, 0, 0.3395], ["Nb", "2a", 0, 0, 0.6691], ["O", "4c", 0.1932, 0.1932, 0.4943], ["O", "4c", 0.2013, 0.2013, 0.1772], ["O", "4c", 0.2061, 0.2061, 0.8321]], "relaxed_in": "r²SCAN", "starting_structure": "a calculated one from the Alexandria database"}, "values": {"largest_longitudinal_e_C_per_m2": 0.08, "largest_longitudinal_d_pC_per_N": 0.9, "largest_shear_d_pC_per_N": 2.9, "size_of_hydrostatic_d_pC_per_N": 1.1, "largest_longitudinal_g_mV_m_per_N": 2.2, "largest_thickness_coupling_k2_percent": 0.0, "largest_shear_thickness_coupling_k2_percent": 0.1, "largest_clamped_film_e31f_C_per_m2": 0.36, "largest_harvesting_figure_GPa": 0.31, "e_C_per_m2": {"e15": 0.27, "e31": -0.3, "e33": -0.06}, "d_pC_per_N": {"d15": 2.9, "d31": -0.8, "d33": 0.6}, "elastic_constants_GPa": {"C11": 288, "C12": 199, "C13": 168, "C33": 368, "C44": 92.9, "C66": 210}}, "ground_state": {"method": "r²SCAN", "program": "dft", "energy_above_hull_meV_per_atom": 59, "magnetic_order": "antiferromagnetic"}, "notes_on_the_results": {"notes": ["The longitudinal e is largest in size along any direction 59° from c, at +0.08 C/m². Of that, −0.02 comes from the electrons with the atoms held, and +0.10 from the atoms' shifts, to which the vibration at 589 cm⁻¹ (95% O, by kinetic energy) gives +0.20.", "A plate's most nearly longitudinal thickness vibration has a coupling k² of under 0.1%, however the plate is cut. A shear thickness vibration's k² is up to 0.1%, with the normal along any direction normal to c. Its motion is along (x, y, z) = (0.00, 0.00, 1.00) if the normal lies along x, with an e of 0.27 C/m² in size and a stiffness at zero field of 92.9 GPa. The static permittivity along that normal is 66.7.", "In a film that its substrate holds in the plane, the transverse coefficient e₃₁,f, which is the charge on its faces for a stretch in the plane, is up to 0.36 C/m² in size, with the film's normal along (x, y, z) = (0.68, 0.00, 0.73). With that normal, e₃₁,f is −0.36 C/m² for a stretch along (x, y, z) = (0.73, 0.00, −0.68), against −0.23 for one across that. Of the −0.36, +0.04 comes from the electrons with the atoms held, and −0.40 from the atoms' shifts, to which the vibration at 589 cm⁻¹ (95% O, by kinetic energy) gives −0.26. The harvesting figure e₃₁,f²/ε is up to 0.31 GPa, with the normal along (x, y, z) = (0.57, 0.00, 0.82), where e₃₁,f is 0.35 C/m² in size and the film's relative permittivity is 44.2.", "In size, the largest longitudinal d is 0.9 pC/N, along any direction 47° from c. The largest voltage coefficient g of a plate with electrodes on its faces, which is d over the free crystal's permittivity, both along its normal, is 2.2 mV m/N, along any direction 32° from c. The largest shear coefficient of any cut is 2.9 pC/N in size, with the field along any direction normal to c, and the shear in a plane that contains the field. The hydrostatic coefficient, which is the polarisation that an equal pressure on all sides gives, is 1.1 pC/N in size. For a field along the polar axis, in whichever sense gives the larger result, the least of the three principal strain coefficients is −0.6 pC/N. That is no further from zero than its error of 0.8 pC/N, so its sign isn't settled.", "For comparison, the crystal was relaxed again and calculated wholly in PBEsol, with a U of 3.5 eV on Nb. Its volume there is 0.4% smaller. Its gap on the k-mesh is then 1.58 eV. That gives a largest longitudinal e of 0.16 C/m² and d of 0.6 pC/N. That relaxation, and any run in PBEsol with phonons or Berry phases, count in this record's times, but not in its values.", "The remaining notes are on the crystal's structure and ground state.", "Without a U, the gap in r²SCAN of a compound with moments on an open d shell can be several times too narrow."]}, "run_times": {"this_property": ["r²SCAN finite-difference Γ-point phonons with their ground state (36 atoms, 90 k-points, spin-polarised): 1.8 h on 16 vCPUs (Intel Xeon).", "r²SCAN single point with Berry-phase polarisation, 64 runs (36 atoms, spin-polarised): from 46 s to 7.6 min (both of those: 250 k-points) on 16 vCPUs, summing to 2.6 h.", "HSE06 single point (36 atoms, 24 k-points, spin-polarised): 3.5 min on 16 vCPUs (Intel Xeon).", "HSE06 DFPT permittivity and Born charges with their ground state (36 atoms, 24 k-points, further k-points of its own for the field's response, spin-polarised): 22 min on 32 vCPUs (Intel Xeon).", "PBEsol+U single point, 2 runs (36 atoms, 24 k-points, spin-polarised): 49 to 66 s each on 4 vCPUs (Intel Xeon).", "PBEsol+U single point (36 atoms, 90 k-points, spin-polarised): 86 s on 16 vCPUs (Intel Xeon).", "PBEsol+U search for the lowest filling of the orbitals (36 atoms, 12 k-points, spin-polarised, light settings): 5.8 min on 4 vCPUs (Intel Xeon).", "PBEsol+U relaxation (36 atoms, 24 k-points, spin-polarised, 7 steps): 38 s on 16 vCPUs (Intel Xeon).", "PBEsol+U single point with band energies, 3 runs (36 atoms, 90 k-points, spin-polarised): from 1.9 min (bands at 75 k-points) to 3.2 min (bands at 85 k-points) on 16 vCPUs (Intel Xeon), summing to 7.3 min.", "PBEsol+U DFPT Γ-point phonons, permittivity and Born charges with their ground state (36 atoms, 32 k-points, further k-points of its own for the field's response, spin-polarised): 5.4 min on 16 vCPUs (AMD EPYC).", "PBEsol+U single point with Berry-phase polarisation, 9 runs (36 atoms, 112 k-points, spin-polarised): 41 s to 3.0 min each on 16 vCPUs, summing to 15 min.", "Together these used 93 vCPU-hours."]}}